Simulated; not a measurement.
{"formula": "FeSeO4·H2O", "space_group": "C2/c", "property": "refractive index and optical absorption", "method": {"name": "r²SCAN+U by independent particles, moved to HSE06's gap, without excitons, local fields, phonons or spin–orbit coupling", "program": "dft", "known_error": "We have no test on magnets, and in our tests on 54 other crystals with direct gaps over 1.2 eV, it missed the refractive index measured below the gap by 3% on average."}, "notes": ["In a magnet one shift for all transitions is crude, and those within an ion's own shell, which colour many such crystals, are missing.", "The onsets share the error of HSE06's gap. In our tests on 44 magnetic insulators of 3d metals, HSE06 missed the measured gap, mostly an edge of absorption, by 0.7 eV on average, and was usually too wide.", "The remaining notes are on the crystal's structure and ground state.", "In our tests on oxides, the gap in r²SCAN with a U missed measured ones by 0.5 eV on average, and was about as often too wide as too narrow.", "r²SCAN+U can choose the wrong magnetic order, or give one to a crystal that really has none."], "structure": {"cell": {"a": 7.143, "b": 8.027, "c": 7.725, "beta": 116.26}, "sites": [["Fe", "4c", 0.25, 0.25, 0], ["H", "8f", 0.0804, 0.0414, 0.7044], ["Se", "4e", 0, 0.4135, 0.25], ["O", "4e", 0, 0.8863, 0.25], ["O", "8f", -0.0091, 0.2993, 0.4218], ["O", "8f", 0.2107, 0.4659, 0.8422]], "relaxed_in": "r²SCAN+U (U = 2.5 eV on Fe)", "starting_structure": "a calculated one from the Open Quantum Materials Database"}, "values": {"refractive_index_at_long_wavelengths": 1.76, "electronic_permittivity": 3.09, "refractive_index_at_589_nm": 1.79, "refractive_index_at_589_nm_by_polarisation": {"at 56° from c": 1.74, "along b": 1.78, "at 29° from a": 1.85}, "birefringence_at_long_wavelengths": 0.101, "birefringence_at_589_nm": 0.113, "abbe_number": 33, "onset_of_direct_absorption_at_1_per_μm_eV": 3.82, "onset_above_band_gap_eV": 0.81, "onset_of_direct_absorption_at_10_per_μm_eV": 5.48, "direct_absorption_at_589_nm_per_μm": 0, "efficiency_of_an_ideal_solar_cell_0.5_μm_thick_by_direct_absorption_percent": 0.8}, "ground_state": {"method": "r²SCAN+U", "program": "dft", "energy_above_hull_meV_per_atom": 40, "magnetic_order": "antiferromagnetic"}, "notes_on_the_results": {"notes": ["Every transition is moved up by 0.66 eV, which makes the least direct gap 3.01 eV, as in HSE06. That is also its band gap.", "The transition across r²SCAN+U's least direct gap is forbidden or nearly so: its Kane energy 2|p|²/m is under 0.01 eV. The first transition at that point whose mean Kane energy is 1 eV or more lies 2.77 eV higher.", "Direct absorption that is under 1 per μm, but can still matter in a thick piece, begins at the least direct gap of 3.01 eV.", "Some polarisation reaches 1 per μm at 3.65 eV, and at 4.95 eV all of them do, a spread of 1.30 eV. The first polarisation lies at 21° from c and the last at 40° from c, 61° apart. In between, the strongest absorption falls back to 1.8 per μm, at 4.91 eV.", "Up to 10 eV, the mean ε₂, smoothed by 0.1 eV, has peaks of 0.33 at 4.7 eV and 2.2 at 7.6 eV.", "Sunlight (AM1.5G) offers 1.8 mA/cm² above the band gap of 3.01 eV, of which a film 500 nm thick on a mirror, with no reflection at its front, absorbs 0.3. With only the radiative loss of a perfect absorber with that gap, a film's efficiency would be 0.8%."]}, "run_times": {"this_property": ["HSE06 single point with band energies (36 atoms, 20 k-points, bands at 7 k-points, spin-polarised): 2.4 min on 16 vCPUs (Intel Xeon).", "r²SCAN+U single point with independent-particle optics (36 atoms, 120 k-points, 60-point k-mesh for the optics, 241 bands, k·p interpolation between the k-points, spin-polarised): 3.3 min on 16 vCPUs (Intel Xeon).", "r²SCAN+U single point with independent-particle optics (36 atoms, 120 k-points, 1 k-point for the optics, 68 empty bands, spin-polarised): 1.8 min on 16 vCPUs (Intel Xeon).", "Together these used 2.0 vCPU-hours."]}}